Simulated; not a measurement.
{"formula": "Sc4Co3Cu", "space_group": "P4/mmm", "property": "Bader charges", "method": {"name": "r²SCAN, with Bader's analysis of the density", "program": "our DFT code", "known_error": "In our tests on over 100 crystals, our DFT code's and VASP's mean charges of an element differed by 0.01 e in the median, and by about 0.3 e at most, in perchlorates, where our DFT code's match a calculation with all the electrons."}, "notes": ["A Bader charge is not an oxidation state: in a salt it's usually smaller, and in an alloy it also counts how the atoms share the space.", "Our own script averages the atoms' charges, and gives any maximum of the density on a bond between two like atoms of a non-metal or metalloid to those atoms.", "Electrons between the atoms, as in an electride, count as an atom's unless the density has a maximum there.", "The remaining notes are on the crystal's structure and ground state.", "r²SCAN can give a metal moments that are too large, or that the real one lacks, and can choose the wrong order."], "values": {"mean_charges_e": {"Sc": 1.44, "Co": -1.48, "Cu": -1.32}, "mean_basin_volumes_Å3": {"Sc": 11.0, "Co": 20.7, "Cu": 21.3}}, "structure": {"cell": {"a": 3.174, "c": 12.649}, "sites": [["Sc", "2g", 0, 0, 0.1226], ["Sc", "2g", 0, 0, 0.3669], ["Co", "1c", 0.5, 0.5, 0], ["Co", "2h", 0.5, 0.5, 0.2501], ["Cu", "1d", 0.5, 0.5, 0.5]], "relaxed_in": "r²SCAN", "starting_structure": "a calculated one from the Alexandria database"}, "ground_state": {"method": "r²SCAN", "program": "our DFT code", "energy_above_hull_meV_per_atom": 0, "magnetic_order": "ferromagnetic"}, "run_times": {"this_property": ["Our DFT code, r²SCAN single point with Bader charges (8 atoms, 676 k-points, spin-polarised): 84 s on 4 vCPUs (AMD EPYC)."]}}